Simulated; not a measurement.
{"formula": "Tl3ScPu2Se6", "space_group": "C2/m", "property": "refractive index and optical absorption", "method": {"name": "r²SCAN+rVV10 by independent particles, moved to HSE06's gap, without excitons, local fields, phonons or spin–orbit coupling", "program": "dft", "known_error": "We have no test on magnets, and in our tests on 54 other crystals with direct gaps over 1.2 eV, it missed the refractive index measured below the gap by 3% on average."}, "notes": ["Spin–orbit coupling, which is left out, splits a partly filled f shell, and may change the gap and this spectrum markedly.", "The onsets share the error of HSE06's gap. We have no test on such magnets, and in our tests on four magnetic dioxides of actinides HSE06 missed the measured gap by 0.3 eV on average.", "The remaining notes are on the crystal's structure and ground state.", "A partly filled 5f shell has several states in r²SCAN, and a calculation can end in one that is up to 0.1 eV per atom above the lowest, with another gap and another ranking of the magnetic orders.", "r²SCAN puts the filled 5f levels of plutonium too high and the empty ones too low, so the real gap may be much wider than r²SCAN's.", "With spin–orbit coupling a gap in r²SCAN+rVV10 is usually too narrow, so it needn't be nearer the real one than the gap without.", "r²SCAN+rVV10 can choose the wrong magnetic order, or give one to a crystal that really has none."], "caution": "Some of these results are doubtful; see the notes after them.", "structure": {"cell": {"a": 7.204, "b": 12.441, "c": 7.981, "beta": 107.4}, "sites": [["Tl", "2a", 0, 0, 0], ["Tl", "4g", 0, 0.329, 0], ["Sc", "2d", 0, 0.5, 0.5], ["Pu", "4h", 0, 0.1661, 0.5], ["Se", "4i", 0.2534, 0, 0.7077], ["Se", "8j", 0.2253, 0.3422, 0.7024]], "relaxed_in": "r²SCAN+rVV10", "starting_structure": "a calculated one from the Alexandria database"}, "values": {"refractive_index_at_long_wavelengths": 2.75, "electronic_permittivity": 7.56, "refractive_index_at_589_nm": 3.1, "refractive_index_at_589_nm_by_polarisation": {"at 28° from c": 2.97, "at 10° from a": 3.1, "along b": 3.23}, "birefringence_at_long_wavelengths": 0.045, "birefringence_at_589_nm": 0.267, "abbe_number": null, "onset_of_direct_absorption_at_1_per_μm_eV": 1.96, "onset_above_band_gap_eV": 0.07, "onset_of_direct_absorption_at_10_per_μm_eV": 2.85, "direct_absorption_at_589_nm_per_μm": 2.6, "efficiency_of_an_ideal_solar_cell_0.5_μm_thick_by_direct_absorption_percent": 21.8}, "ground_state": {"method": "r²SCAN+rVV10", "program": "dft", "energy_above_hull_meV_per_atom": 6, "magnetic_order": "antiferromagnetic"}, "notes_on_the_results": {"notes": ["Every transition is moved up by 1.06 eV, which makes the least direct gap 1.92 eV, as in HSE06. The band gap in HSE06 is 1.89 eV, and without phonons nothing is absorbed between the two.", "The transition across r²SCAN+rVV10's least direct gap is forbidden or nearly so: its Kane energy 2|p|²/m is under 0.01 eV. The first transition at that point whose mean Kane energy is 1 eV or more lies 1.13 eV higher.", "Some polarisation reaches 1 per μm at 1.93 eV, and at 2.16 eV all of them do, a spread of 0.23 eV. The first polarisation lies along b and the last nearly perpendicular to the ab plane, 90° apart. In between, the strongest absorption falls back to 1.3 per μm, at 1.98 eV.", "Up to 9 eV, the mean ε₂, smoothed by 0.1 eV, has a peak of 13 at 5.6 eV.", "Light of 589 nm lies above the direct gap, so the index there is the real part of a complex one, which we haven't tested and which can change fast with the wavelength. The mean index rises by 0.2069 from 656 to 486 nm, for an Abbe number of 10.2, which doesn't count, since the crystal absorbs at or near those wavelengths.", "Sunlight (AM1.5G) offers 17.3 mA/cm² above the band gap of 1.89 eV, of which a film 500 nm thick on a mirror, with no reflection at its front, absorbs 15.0. With only the radiative loss of a perfect absorber with that gap, a film's efficiency would be 21.8%. That is as uncertain as the absorption near the edge.", "The shift exceeds the gap that it corrects, so the strength of the absorption near the edge is uncertain. Where that absorption is strong, the index is uncertain too, even at long wavelengths. In a magnet one shift for all transitions is crude, and those within an ion's own shell, which colour many such crystals, are missing. Its magnetic order, with its orbitals, has less symmetry than the given structure, and so adds to any difference between polarisations. Domains, or warmth, would average that part out. With Tl and Pu, spin–orbit coupling could lower the edge by anything from almost nothing to about 1.2 eV, and no value from this spectrum is corrected for that. If p, d or f levels of Tl and Pu form a band edge, spin–orbit coupling mixes them, which can brighten a weak or forbidden transition, though not one that parity forbids, and can shrink the spread between polarisations. r²SCAN+rVV10 misplaces the f levels of Pu, so the transitions from or to them are unreliable.", "The remaining notes are on the crystal's structure and ground state.", "The ground state's moments on plutonium are the spins alone, without the orbital moments that spin–orbit coupling brings. The real moments on plutonium, and their order, may be quite different, or they may vanish.", "In its magnetic order, a distortion shifts atoms by up to 0.02 Å, which is averaged out in the structure that is given.", "The ground state's band edges weren't searched for again with spin–orbit coupling, so its gap with that may be too wide."]}, "run_times": {"this_property": ["HSE06 single point with band energies, 2 runs (48 atoms, 4 k-points, bands at 3 k-points, spin-polarised): 5.5 to 7.8 h each on 32 vCPUs.", "PBEsol+U single point (48 atoms, 3 k-points, spin-polarised): 6.3 min on 4 vCPUs (AMD EPYC).", "PBEsol+U single point (48 atoms, 3 k-points, spin-polarised): 9.1 min on 16 vCPUs (Intel Xeon).", "PBEsol+U search for the lowest filling of the orbitals, with its SCF unconverged (48 atoms, 3 k-points, spin-polarised, light settings): 5.5 min on 4 vCPUs (AMD EPYC).", "r²SCAN+rVV10 single point with independent-particle optics, with its SCF unconverged (48 atoms, 48 k-points, 356 empty bands, spin-polarised): 13 min on 32 vCPUs (AMD EPYC).", "r²SCAN+rVV10 single point with independent-particle optics, with its SCF unconverged (48 atoms, 48 k-points, 1 k-point for the optics, 190 empty bands, spin-polarised): 25 min on 16 vCPUs (Intel Xeon).", "r²SCAN+rVV10 single point with independent-particle optics, 2 runs (48 atoms, 48 k-points, spin-polarised): 35 min (1 k-point for the optics, 190 empty bands) and 4.0 h (356 empty bands, k·p interpolation between the k-points) on 32 vCPUs (Intel Xeon).", "Together these used 590 vCPU-hours."]}}